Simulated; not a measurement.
{"material": "amorphous Hf₀.₆Mg₀.₄O₁.₆ on 4H-SiC", "family": "amorphous insulators on GaN and silicon carbide", "design": {"channel": "4H-SiC", "host": "Hf", "guest": "Mg", "share": 0.4, "nitrogen": 0}, "what": "one periodic stack of amorphous Hf₀.₆Mg₀.₄O₁.₆ and 4H-SiC(0001), with two interfaces", "formula": "Hf24Mg16C120H24O76Si120", "method": "Quenched from the melt with the learned potential PET-MAD, and partly relaxed in r²SCAN with the channel's inner planes held. The barriers use this stack's line-up, HSE06 edges for the channel, and dielectric-dependent PBE0 edges for the vibrating glass. The channel is two mirrored halves, whose backs are capped with hydrogen and face each other across a gap.", "check_against_measurements": {"summary": "Barriers for holes were compared with 18 photoemission values from three groups, mostly of simple oxides on GaN. A change of insulator within one group's values was 0.63 eV off, against 1.03 eV for predicting no change, but among the metal oxides alone it was hardly better than predicting no change. Barriers for electrons failed the same check (1.6 eV off, no better than no change), and oxynitrides, the interface's own dipole and the other properties are unchecked.", "properties": {"barrier for holes": {"bar": "missed, with an error in a change of 0.63 eV, where 0.5 was allowed and predicting no change gives 1.03", "least_change_taken_as_resolved": "0.65 eV"}}, "failed": {"barrier for electrons": "an error in a change of 1.63 eV, against a bar of 0.50 and 1.60 for predicting no change"}}, "known_limit": "Against 12 measured cases on GaN and SiC, ten of this method's conduction edges were within about 0.8 eV, as often high as low. MgO's was about 3 eV too low, and that of an oxide of Al and Ti 1.5 eV too high. So a change in the barrier for electrons between insulators was no better than predicting none.", "caveats": ["By our own rule, a cell is partly crystallised if its cations' strongest Bragg peak is over half a perfect crystal's. Glassy ones have 0.15 to 0.4 of it, and some lie between.", "The hybrid's gaps of these glasses can miss those of real films by about 2 eV either way. Silica's is 9.9 eV against a measured 8.9 (Afanas'ev and Stesmans, 2000), and MgO's barriers on GaN are 2.3 eV for holes and 0.1 for electrons, against a measured 1.2 and 2.8 (Supardan and colleagues, 2019)."], "against_photoemission": "This very pair wasn't compared. In the check's HfO₂ on 4H-SiC, the insulator's conduction edge over the channel's valence edge is 0.23 eV above one group's measured value, and the barrier for holes is 0.57 eV above one group's measured value. This design may miss by another amount.", "quench_ps": 13.8, "partly_crystallised": false, "strongest_bragg_peak_of_the_cations": 0.353, "barriers_ev": {"electrons": 0.897, "holes": 2.203}, "r2scan_gap_at_one_k_point_ev": 2.922, "largest_force_left_ev_angstrom": 0.191, "structure_from_learned_potential": {"lattice_angstrom": [[9.228, 5.328, 0.0], [-9.228, 5.328, 0.0], [0.0, 0.0, 43.642]], "sites_fractional": [["Si", 0.0041, 0.5031, 0.6283], ["Si", 0.1725, 0.8354, 0.6279], ["Si", 0.0029, 0.0061, 0.6273], ["Si", 0.1692, 0.334, 0.6276], ["Si", 0.3381, 0.6686, 0.6284], ["Si", 0.3334, 0.1668, 0.6276], ["Si", 0.504, 0.5025, 0.6276], ["Si", 0.6717, 0.8364, 0.6296], ["Si", 0.5045, 0.0009, 0.6267], ["Si", 0.6687, 0.3346, 0.6279], ["Si", 0.836, 0.6691, 0.6275], ["Si", 0.8356, 0.1691, 0.6281], ["C", 0.1708, 0.6682, 0.6139], ["C", 0.3368, 0.0013, 0.6135], ["C", 0.1693, 0.1695, 0.6126], ["C", 0.3362, 0.5016, 0.6142], ["C", 0.5031, 0.8333, 0.6137], ["C", 0.5023, 0.3346, 0.614], ["C", 0.6699, 0.6688, 0.6137], ["C", 0.8353, 0.0033, 0.6135], ["C", 0.6699, 0.1694, 0.6136], ["C", 0.8361, 0.5016, 0.614], ["C", 0.0041, 0.8364, 0.6145], ["C", 0.0023, 0.3353, 0.614], ["Si", 0.1675, 0.6669, 0.5704], ["Si", 0.3336, 1.0, 0.5702], ["Si", 0.1669, 0.1673, 0.5699], ["Si", 0.3338, 0.5004, 0.5704], ["Si", 0.5004, 0.833, 0.5704], ["Si", 0.5004, 0.3336, 0.5704], ["Si", 0.6672, 0.6672, 0.5704], ["Si", 0.8333, 0.0006, 0.5704], ["Si", 0.6673, 0.1672, 0.5701], ["Si", 0.8336, 0.5001, 0.5704], ["Si", 0.0006, 0.8338, 0.5705], ["Si", 0.0002, 0.3333, 0.5704], ["C", 0.1667, 0.5, 0.5559], ["C", 0.3333, 0.8333, 0.5559], ["C", 0.1667, 1.0, 0.5559], ["C", 0.3333, 0.3333, 0.5559], ["C", 0.5, 0.6667, 0.5559], ["C", 0.5, 0.1667, 0.5559], ["C", 0.6667, 0.5, 0.5559], ["C", 0.8333, 0.8333, 0.5559], ["C", 0.6667, 1.0, 0.5559], ["C", 0.8333, 0.3333, 0.5559], ["C", 0.0, 0.6667, 0.5559], ["C", 0.0, 0.1667, 0.5559], ["Si", 0.1667, 0.5, 0.5125], ["Si", 0.3333, 0.8333, 0.5125], ["Si", 0.1667, 1.0, 0.5125], ["Si", 0.3333, 0.3333, 0.5125], ["Si", 0.5, 0.6667, 0.5125], ["Si", 0.5, 0.1667, 0.5125], ["Si", 0.6667, 0.5, 0.5125], ["Si", 0.8333, 0.8333, 0.5125], ["Si", 0.6667, 1.0, 0.5125], ["Si", 0.8333, 0.3333, 0.5125], ["Si", 0.0, 0.6667, 0.5125], ["Si", 0.0, 0.1667, 0.5125], ["C", 0.1667, 0.6667, 0.4981], ["C", 0.3333, 0.0, 0.4981], ["C", 0.1667, 0.1667, 0.4981], ["C", 0.3333, 0.5, 0.4981], ["C", 0.5, 0.8333, 0.4981], ["C", 0.5, 0.3333, 0.4981], ["C", 0.6667, 0.6667, 0.4981], ["C", 0.8333, 0.0, 0.4981], ["C", 0.6667, 0.1667, 0.4981], ["C", 0.8333, 0.5, 0.4981], ["C", 0.0, 0.8333, 0.4981], ["C", 0.0, 0.3333, 0.4981], ["Si", 0.1667, 0.6667, 0.4548], ["Si", 0.3333, 0.0, 0.4548], ["Si", 0.1667, 0.1667, 0.4548], ["Si", 0.3333, 0.5, 0.4548], ["Si", 0.5, 0.8333, 0.4548], ["Si", 0.5, 0.3333, 0.4548], ["Si", 0.6667, 0.6667, 0.4548], ["Si", 0.8333, 0.0, 0.4548], ["Si", 0.6667, 0.1667, 0.4548], ["Si", 0.8333, 0.5, 0.4548], ["Si", 0.0, 0.8333, 0.4548], ["Si", 0.0, 0.3333, 0.4548], ["C", 1.0, 0.5, 0.4406], ["C", 0.1667, 0.8333, 0.4406], ["C", 0.0, 0.0, 0.4406], ["C", 0.1667, 0.3333, 0.4406], ["C", 0.3333, 0.6667, 0.4406], ["C", 0.3333, 0.1667, 0.4406], ["C", 0.5, 0.5, 0.4406], ["C", 0.6667, 0.8333, 0.4406], ["C", 0.5, 1.0, 0.4406], ["C", 0.6667, 0.3333, 0.4406], ["C", 0.8333, 0.6667, 0.4406], ["C", 0.8333, 0.1667, 0.4406], ["Si", 1.0, 0.5, 0.3972], ["Si", 0.1667, 0.8333, 0.3972], ["Si", 0.0, 0.0, 0.3972], ["Si", 0.1667, 0.3333, 0.3972], ["Si", 0.3333, 0.6667, 0.3972], ["Si", 0.3333, 0.1667, 0.3972], ["Si", 0.5, 0.5, 0.3972], ["Si", 0.6667, 0.8333, 0.3972], ["Si", 0.5, 1.0, 0.3972], ["Si", 0.6667, 0.3333, 0.3972], ["Si", 0.8333, 0.6667, 0.3972], ["Si", 0.8333, 0.1667, 0.3972], ["C", 0.1667, 0.6667, 0.3827], ["C", 0.3333, 0.0, 0.3827], ["C", 0.1667, 0.1667, 0.3827], ["C", 0.3333, 0.5, 0.3827], ["C", 0.5, 0.8333, 0.3827], ["C", 0.5, 0.3333, 0.3827], ["C", 0.6667, 0.6667, 0.3827], ["C", 0.8333, 0.0, 0.3827], ["C", 0.6667, 0.1667, 0.3827], ["C", 0.8333, 0.5, 0.3827], ["C", 0.0, 0.8333, 0.3827], ["C", 0.0, 0.3333, 0.3827], ["H", 0.1667, 0.6667, 0.3582], ["H", 0.3333, 0.0, 0.3582], ["H", 0.1667, 0.1667, 0.3582], ["H", 0.3333, 0.5, 0.3582], ["H", 0.5, 0.8333, 0.3582], ["H", 0.5, 0.3333, 0.3582], ["H", 0.6667, 0.6667, 0.3582], ["H", 0.8333, 0.0, 0.3582], ["H", 0.6667, 0.1667, 0.3582], ["H", 0.8333, 0.5, 0.3582], ["H", 0.0, 0.8333, 0.3582], ["H", 0.0, 0.3333, 0.3582], ["Si", 0.9995, 0.5057, 0.0013], ["Si", 0.1661, 0.8355, 0.9997], ["Si", 0.9985, 0.0032, 0.9995], ["Si", 0.1669, 0.3352, 0.0024], ["Si", 0.3322, 0.6728, 0.0007], ["Si", 0.3331, 0.165, 0.9981], ["Si", 0.4948, 0.5008, 0.9997], ["Si", 0.665, 0.8394, 0.9984], ["Si", 0.5045, 0.0094, 0.9988], ["Si", 0.6666, 0.3409, 0.0006], ["Si", 0.8337, 0.6714, 0.9976], ["Si", 0.8339, 0.1747, 0.9997], ["C", 0.1652, 0.671, 0.0151], ["C", 0.3346, 0.0017, 0.0135], ["C", 0.1675, 0.1667, 0.014], ["C", 0.3324, 0.5037, 0.0151], ["C", 0.5022, 0.8413, 0.0139], ["C", 0.4968, 0.3343, 0.0139], ["C", 0.6653, 0.6703, 0.0124], ["C", 0.8324, 0.0053, 0.0134], ["C", 0.6683, 0.1736, 0.014], ["C", 0.8324, 0.506, 0.0144], ["C", 0.9992, 0.8364, 0.0134], ["C", 0.9996, 0.3368, 0.0149], ["Si", 0.1664, 0.6677, 0.0579], ["Si", 0.3337, 0.0002, 0.0573], ["Si", 0.1671, 0.1662, 0.0575], ["Si", 0.3336, 0.5008, 0.058], ["Si", 0.5008, 0.8352, 0.0574], ["Si", 0.4991, 0.3332, 0.0574], ["Si", 0.6665, 0.6675, 0.0568], ["Si", 0.8329, 0.0008, 0.0573], ["Si", 0.6669, 0.1675, 0.0576], ["Si", 0.833, 0.5015, 0.0576], ["Si", 0.9996, 0.8335, 0.0572], ["Si", 0.9996, 0.3336, 0.0581], ["C", 0.1667, 0.5, 0.072], ["C", 0.3333, 0.8333, 0.072], ["C", 0.1667, 1.0, 0.072], ["C", 0.3333, 0.3333, 0.072], ["C", 0.5, 0.6667, 0.072], ["C", 0.5, 0.1667, 0.072], ["C", 0.6667, 0.5, 0.072], ["C", 0.8333, 0.8333, 0.072], ["C", 0.6667, 1.0, 0.072], ["C", 0.8333, 0.3333, 0.072], ["C", 0.0, 0.6667, 0.072], ["C", 0.0, 0.1667, 0.072], ["Si", 0.1667, 0.5, 0.1154], ["Si", 0.3333, 0.8333, 0.1154], ["Si", 0.1667, 1.0, 0.1154], ["Si", 0.3333, 0.3333, 0.1154], ["Si", 0.5, 0.6667, 0.1154], ["Si", 0.5, 0.1667, 0.1154], ["Si", 0.6667, 0.5, 0.1154], ["Si", 0.8333, 0.8333, 0.1154], ["Si", 0.6667, 1.0, 0.1154], ["Si", 0.8333, 0.3333, 0.1154], ["Si", 0.0, 0.6667, 0.1154], ["Si", 0.0, 0.1667, 0.1154], ["C", 0.1667, 0.6667, 0.1298], ["C", 0.3333, 0.0, 0.1298], ["C", 0.1667, 0.1667, 0.1298], ["C", 0.3333, 0.5, 0.1298], ["C", 0.5, 0.8333, 0.1298], ["C", 0.5, 0.3333, 0.1298], ["C", 0.6667, 0.6667, 0.1298], ["C", 0.8333, 0.0, 0.1298], ["C", 0.6667, 0.1667, 0.1298], ["C", 0.8333, 0.5, 0.1298], ["C", 0.0, 0.8333, 0.1298], ["C", 0.0, 0.3333, 0.1298], ["Si", 0.1667, 0.6667, 0.1731], ["Si", 0.3333, 0.0, 0.1731], ["Si", 0.1667, 0.1667, 0.1731], ["Si", 0.3333, 0.5, 0.1731], ["Si", 0.5, 0.8333, 0.1731], ["Si", 0.5, 0.3333, 0.1731], ["Si", 0.6667, 0.6667, 0.1731], ["Si", 0.8333, 0.0, 0.1731], ["Si", 0.6667, 0.1667, 0.1731], ["Si", 0.8333, 0.5, 0.1731], ["Si", 0.0, 0.8333, 0.1731], ["Si", 0.0, 0.3333, 0.1731], ["C", 1.0, 0.5, 0.1874], ["C", 0.1667, 0.8333, 0.1874], ["C", 0.0, 0.0, 0.1874], ["C", 0.1667, 0.3333, 0.1874], ["C", 0.3333, 0.6667, 0.1874], ["C", 0.3333, 0.1667, 0.1874], ["C", 0.5, 0.5, 0.1874], ["C", 0.6667, 0.8333, 0.1874], ["C", 0.5, 1.0, 0.1874], ["C", 0.6667, 0.3333, 0.1874], ["C", 0.8333, 0.6667, 0.1874], ["C", 0.8333, 0.1667, 0.1874], ["Si", 1.0, 0.5, 0.2308], ["Si", 0.1667, 0.8333, 0.2308], ["Si", 0.0, 0.0, 0.2308], ["Si", 0.1667, 0.3333, 0.2308], ["Si", 0.3333, 0.6667, 0.2308], ["Si", 0.3333, 0.1667, 0.2308], ["Si", 0.5, 0.5, 0.2308], ["Si", 0.6667, 0.8333, 0.2308], ["Si", 0.5, 1.0, 0.2308], ["Si", 0.6667, 0.3333, 0.2308], ["Si", 0.8333, 0.6667, 0.2308], ["Si", 0.8333, 0.1667, 0.2308], ["C", 0.1667, 0.6667, 0.2452], ["C", 0.3333, 0.0, 0.2452], ["C", 0.1667, 0.1667, 0.2452], ["C", 0.3333, 0.5, 0.2452], ["C", 0.5, 0.8333, 0.2452], ["C", 0.5, 0.3333, 0.2452], ["C", 0.6667, 0.6667, 0.2452], ["C", 0.8333, 0.0, 0.2452], ["C", 0.6667, 0.1667, 0.2452], ["C", 0.8333, 0.5, 0.2452], ["C", 0.0, 0.8333, 0.2452], ["C", 0.0, 0.3333, 0.2452], ["H", 0.1667, 0.6667, 0.2697], ["H", 0.3333, 0.0, 0.2697], ["H", 0.1667, 0.1667, 0.2697], ["H", 0.3333, 0.5, 0.2697], ["H", 0.5, 0.8333, 0.2697], ["H", 0.5, 0.3333, 0.2697], ["H", 0.6667, 0.6667, 0.2697], ["H", 0.8333, 0.0, 0.2697], ["H", 0.6667, 0.1667, 0.2697], ["H", 0.8333, 0.5, 0.2697], ["H", 0.0, 0.8333, 0.2697], ["H", 0.0, 0.3333, 0.2697], ["Mg", 0.5606, 0.9913, 0.7547], ["O", 0.2875, 0.1, 0.7278], ["O", 0.0882, 0.4483, 0.858], ["O", 0.5109, 0.509, 0.6656], ["Hf", 0.1309, 0.8743, 0.8551], ["Hf", 0.2265, 0.4809, 0.7732], ["O", 0.0496, 0.1863, 0.8527], ["O", 0.5164, 0.0383, 0.9604], ["Mg", 0.5815, 0.7061, 0.7611], ["O", 0.3164, 0.159, 0.6644], ["O", 0.9943, 0.1967, 0.9109], ["O", 0.5994, 0.3323, 0.7261], ["O", 0.4434, 0.7488, 0.7242], ["O", 0.1973, 0.495, 0.7239], ["Hf", 0.5851, 0.6425, 0.8672], ["O", 0.3778, 0.9667, 0.7714], ["O", 0.0277, 0.9286, 0.7165], ["O", 0.3678, 0.5943, 0.8632], ["O", 0.4218, 0.4894, 0.764], ["Hf", 0.8353, 0.0038, 0.9321], ["O", 0.9985, 0.5018, 0.9641], ["O", 0.9855, 0.9967, 0.9617], ["O", 0.0041, 0.6548, 0.8383], ["O", 0.879, 0.3633, 0.9068], ["Mg", 0.4397, 0.2578, 0.8791], ["O", 0.0173, 0.1865, 0.7174], ["O", 0.221, 0.6381, 0.7951], ["Hf", 0.6728, 0.5066, 0.6962], ["O", 0.512, 0.0031, 0.6643], ["Hf", 0.2227, 0.6448, 0.8828], ["Mg", 0.3181, 0.3197, 0.9414], ["O", 0.5872, 0.6436, 0.9108], ["O", 0.8557, 0.582, 0.7207], ["O", 0.2626, 0.3911, 0.811], ["O", 0.4708, 0.426, 0.8512], ["O", 0.8361, 0.674, 0.9597], ["Hf", 0.3658, 0.8449, 0.807], ["O", 0.2042, 0.9001, 0.8105], ["O", 0.5123, 0.2999, 0.7924], ["O", 0.4923, 0.1186, 0.9005], ["O", 0.8326, 0.1755, 0.6667], ["O", 0.6673, 0.3511, 0.9627], ["Mg", 0.4921, 0.4662, 0.8066], ["Hf", 0.1757, 0.145, 0.6966], ["Hf", 0.1723, 0.9354, 0.7607], ["O", 0.8363, 0.187, 0.9608], ["O", 0.2206, 0.1314, 0.7811], ["Hf", 0.8797, 0.1653, 0.757], ["O", 0.332, 0.1561, 0.96], ["O", 0.8545, 0.3209, 0.7196], ["O", 0.1844, 0.7904, 0.7248], ["O", 0.4851, 0.0327, 0.7176], ["O", 0.7138, 0.189, 0.7719], ["O", 0.547, 0.8509, 0.7869], ["Hf", 0.0117, 0.7544, 0.6992], ["O", 0.8164, 0.3592, 0.8468], ["Mg", 0.7195, 0.9222, 0.8161], ["Mg", 0.6577, 0.5338, 0.9376], ["Hf", 0.8563, 0.5205, 0.8758], ["O", 0.7129, 0.0748, 0.9033], ["Mg", 0.1019, 0.0964, 0.8906], ["O", 0.7588, 0.6195, 0.8571], ["O", 0.9066, 0.911, 0.9049], ["O", 0.0115, 0.5045, 0.666], ["O", 0.6055, 0.6224, 0.7195], ["O", 0.9717, 0.7952, 0.773], ["O", 0.3162, 0.8277, 0.8543], ["O", 0.1819, 0.9582, 0.9034], ["O", 0.3458, 0.671, 0.6671], ["Hf", 0.3338, 0.9596, 0.9316], ["Hf", 0.5494, 0.9811, 0.869], ["O", 0.2198, 0.5172, 0.9158], ["Mg", 0.0609, 0.0836, 0.8143], ["Hf", 0.0445, 0.3818, 0.9376], ["Hf", 0.034, 0.3707, 0.6957], ["O", 0.8872, 0.039, 0.7882], ["O", 0.8379, 0.6631, 0.6657], ["Hf", 0.2514, 0.378, 0.8569], ["O", 0.1675, 0.8431, 0.9615], ["O", 0.6633, 0.6736, 0.8018], ["Hf", 0.8615, 0.6892, 0.8091], ["O", 0.0153, 0.3588, 0.7785], ["O", 0.7275, 0.0341, 0.7237], ["Mg", 0.7901, 0.4114, 0.7519], ["O", 0.3959, 0.8289, 0.9084], ["O", 0.4827, 0.4901, 0.9619], ["O", 0.0056, 0.0213, 0.6645], ["O", 0.6665, 0.3331, 0.6664], ["Mg", 0.358, 0.1189, 0.813], ["O", 0.3339, 0.6838, 0.9647], ["O", 0.748, 0.091, 0.8432], ["Mg", 0.0004, 0.4928, 0.8148], ["Hf", 0.3602, 0.8443, 0.6977], ["Mg", 0.4719, 0.7029, 0.9359], ["Hf", 0.4048, 0.5626, 0.7016], ["Mg", 0.0012, 0.8313, 0.9343], ["O", 0.1805, 0.8285, 0.666], ["Hf", 0.4113, 0.2834, 0.7507], ["O", 0.0497, 0.6772, 0.8948], ["O", 0.682, 0.8431, 0.666], ["O", 0.8287, 0.4923, 0.7929], ["Mg", 0.6753, 0.2585, 0.8109], ["O", 0.6016, 0.8319, 0.8548], ["O", 0.5041, 0.0674, 0.8308], ["Hf", 0.676, 0.2358, 0.9276], ["O", 0.1672, 0.3335, 0.6658], ["O", 0.6622, 0.4035, 0.9034], ["O", 0.1643, 0.3276, 0.9647], ["O", 0.2542, 0.1059, 0.8512], ["Hf", 0.6633, 0.1708, 0.6968], ["O", 0.3359, 0.3488, 0.7136], ["O", 0.9682, 0.8877, 0.8353], ["Hf", 0.9002, 0.2347, 0.8696], ["O", 0.6649, 0.852, 0.9601], ["O", 0.2876, 0.289, 0.8976], ["Mg", 0.8345, 0.993, 0.691]]}, "structure_after_r2scan": {"lattice_angstrom": [[9.228, 5.328, 0.0], [-9.228, 5.328, 0.0], [0.0, 0.0, 43.642]], "sites_fractional": [["Si", 0.0029, 0.4995, 0.6293], ["Si", 0.1695, 0.8319, 0.6279], ["Si", 0.0015, 0.0043, 0.6268], ["Si", 0.1697, 0.3323, 0.628], ["Si", 0.3362, 0.6652, 0.6279], ["Si", 0.3319, 0.1637, 0.6278], ["Si", 0.502, 0.4985, 0.6276], ["Si", 0.6698, 0.8321, 0.6293], ["Si", 0.5027, 0.9975, 0.6267], ["Si", 0.6667, 0.3293, 0.6281], ["Si", 0.8315, 0.6631, 0.6277], ["Si", 0.8352, 0.1664, 0.6284], ["C", 0.1684, 0.665, 0.614], ["C", 0.3349, 0.9983, 0.6136], ["C", 0.1689, 0.1677, 0.6126], ["C", 0.3353, 0.4988, 0.614], ["C", 0.5017, 0.8307, 0.6136], ["C", 0.501, 0.3312, 0.6141], ["C", 0.6676, 0.6648, 0.6135], ["C", 0.8334, 0.0004, 0.6134], ["C", 0.6687, 0.1657, 0.6136], ["C", 0.8348, 0.4975, 0.6144], ["C", 0.0007, 0.8326, 0.6148], ["C", 0.0024, 0.3332, 0.6144], ["Si", 0.1669, 0.6662, 0.5705], ["Si", 0.3333, 0.9995, 0.5703], ["Si", 0.167, 0.1672, 0.57], ["Si", 0.3336, 0.4998, 0.5704], ["Si", 0.5003, 0.8326, 0.5704], ["Si", 0.5002, 0.3329, 0.5705], ["Si", 0.6668, 0.6665, 0.5704], ["Si", 0.8329, 0.0002, 0.5704], ["Si", 0.6672, 0.1666, 0.5702], ["Si", 0.8335, 0.4993, 0.5706], ["Si", 0.9999, 0.833, 0.5707], ["Si", 0.0003, 0.3331, 0.5707], ["C", 0.1667, 0.5, 0.5559], ["C", 0.3333, 0.8333, 0.5559], ["C", 0.1667, 1.0, 0.5559], ["C", 0.3333, 0.3333, 0.5559], ["C", 0.5, 0.6667, 0.5559], ["C", 0.5, 0.1667, 0.5559], ["C", 0.6667, 0.5, 0.5559], ["C", 0.8333, 0.8333, 0.5559], ["C", 0.6667, 1.0, 0.5559], ["C", 0.8333, 0.3333, 0.5559], ["C", 0.0, 0.6667, 0.5559], ["C", 0.0, 0.1667, 0.5559], ["Si", 0.1667, 0.5, 0.5125], ["Si", 0.3333, 0.8333, 0.5125], ["Si", 0.1667, 1.0, 0.5125], ["Si", 0.3333, 0.3333, 0.5125], ["Si", 0.5, 0.6667, 0.5125], ["Si", 0.5, 0.1667, 0.5125], ["Si", 0.6667, 0.5, 0.5125], ["Si", 0.8333, 0.8333, 0.5125], ["Si", 0.6667, 1.0, 0.5125], ["Si", 0.8333, 0.3333, 0.5125], ["Si", 0.0, 0.6667, 0.5125], ["Si", 0.0, 0.1667, 0.5125], ["C", 0.1667, 0.6667, 0.4981], ["C", 0.3333, 0.0, 0.4981], ["C", 0.1667, 0.1667, 0.4981], ["C", 0.3333, 0.5, 0.4981], ["C", 0.5, 0.8333, 0.4981], ["C", 0.5, 0.3333, 0.4981], ["C", 0.6667, 0.6667, 0.4981], ["C", 0.8333, 0.0, 0.4981], ["C", 0.6667, 0.1667, 0.4981], ["C", 0.8333, 0.5, 0.4981], ["C", 0.0, 0.8333, 0.4981], ["C", 0.0, 0.3333, 0.4981], ["Si", 0.1667, 0.6667, 0.4548], ["Si", 0.3333, 0.0, 0.4548], ["Si", 0.1667, 0.1667, 0.4548], ["Si", 0.3333, 0.5, 0.4548], ["Si", 0.5, 0.8333, 0.4548], ["Si", 0.5, 0.3333, 0.4548], ["Si", 0.6667, 0.6667, 0.4548], ["Si", 0.8333, 0.0, 0.4548], ["Si", 0.6667, 0.1667, 0.4548], ["Si", 0.8333, 0.5, 0.4548], ["Si", 0.0, 0.8333, 0.4548], ["Si", 0.0, 0.3333, 0.4548], ["C", 1.0, 0.5, 0.4406], ["C", 0.1667, 0.8333, 0.4406], ["C", 0.0, 0.0, 0.4406], ["C", 0.1667, 0.3333, 0.4406], ["C", 0.3333, 0.6667, 0.4406], ["C", 0.3333, 0.1667, 0.4406], ["C", 0.5, 0.5, 0.4406], ["C", 0.6667, 0.8333, 0.4406], ["C", 0.5, 1.0, 0.4406], ["C", 0.6667, 0.3333, 0.4406], ["C", 0.8333, 0.6667, 0.4406], ["C", 0.8333, 0.1667, 0.4406], ["Si", 1.0, 0.5, 0.3972], ["Si", 0.1667, 0.8333, 0.3972], ["Si", 0.0, 0.0, 0.3972], ["Si", 0.1667, 0.3333, 0.3972], ["Si", 0.3333, 0.6667, 0.3972], ["Si", 0.3333, 0.1667, 0.3972], ["Si", 0.5, 0.5, 0.3972], ["Si", 0.6667, 0.8333, 0.3972], ["Si", 0.5, 1.0, 0.3972], ["Si", 0.6667, 0.3333, 0.3972], ["Si", 0.8333, 0.6667, 0.3972], ["Si", 0.8333, 0.1667, 0.3972], ["C", 0.1667, 0.6667, 0.3827], ["C", 0.3333, 0.0, 0.3827], ["C", 0.1667, 0.1667, 0.3827], ["C", 0.3333, 0.5, 0.3827], ["C", 0.5, 0.8333, 0.3827], ["C", 0.5, 0.3333, 0.3827], ["C", 0.6667, 0.6667, 0.3827], ["C", 0.8333, 0.0, 0.3827], ["C", 0.6667, 0.1667, 0.3827], ["C", 0.8333, 0.5, 0.3827], ["C", 0.0, 0.8333, 0.3827], ["C", 0.0, 0.3333, 0.3827], ["H", 0.1667, 0.6667, 0.3582], ["H", 0.3333, 0.0, 0.3582], ["H", 0.1667, 0.1667, 0.3582], ["H", 0.3333, 0.5, 0.3582], ["H", 0.5, 0.8333, 0.3582], ["H", 0.5, 0.3333, 0.3582], ["H", 0.6667, 0.6667, 0.3582], ["H", 0.8333, 0.0, 0.3582], ["H", 0.6667, 0.1667, 0.3582], ["H", 0.8333, 0.5, 0.3582], ["H", 0.0, 0.8333, 0.3582], ["H", 0.0, 0.3333, 0.3582], ["Si", 0.9982, 0.4997, 0.0011], ["Si", 0.1652, 0.8341, 0.0008], ["Si", 0.9989, 0.0003, 0.0008], ["Si", 0.1615, 0.332, 0.0017], ["Si", 0.3307, 0.675, 0.9993], ["Si", 0.3309, 0.1676, 0.998], ["Si", 0.4939, 0.4988, 0.9997], ["Si", 0.6639, 0.8334, 0.9988], ["Si", 0.4998, 0.004, 1.0], ["Si", 0.6644, 0.3348, 0.0004], ["Si", 0.8313, 0.6651, 0.9984], ["Si", 0.8305, 0.1685, 0.9997], ["C", 0.164, 0.6679, 0.0148], ["C", 0.3326, 0.0016, 0.0138], ["C", 0.1653, 0.1666, 0.0147], ["C", 0.3299, 0.5038, 0.0136], ["C", 0.5004, 0.8371, 0.014], ["C", 0.4975, 0.3342, 0.014], ["C", 0.6641, 0.6664, 0.013], ["C", 0.8307, 0.0009, 0.0136], ["C", 0.6652, 0.1685, 0.0142], ["C", 0.8315, 0.5006, 0.0142], ["C", 0.9974, 0.8322, 0.0141], ["C", 0.9958, 0.3322, 0.0152], ["Si", 0.1664, 0.6668, 0.0578], ["Si", 0.3333, 0.0005, 0.0573], ["Si", 0.1668, 0.1663, 0.0576], ["Si", 0.3329, 0.5011, 0.0573], ["Si", 0.5002, 0.834, 0.0574], ["Si", 0.4994, 0.3333, 0.0573], ["Si", 0.6663, 0.6665, 0.057], ["Si", 0.8326, 0.0002, 0.0573], ["Si", 0.6664, 0.1668, 0.0576], ["Si", 0.8328, 0.5003, 0.0575], ["Si", 0.9993, 0.8326, 0.0575], ["Si", 0.9988, 0.3326, 0.058], ["C", 0.1667, 0.5, 0.072], ["C", 0.3333, 0.8333, 0.072], ["C", 0.1667, 1.0, 0.072], ["C", 0.3333, 0.3333, 0.072], ["C", 0.5, 0.6667, 0.072], ["C", 0.5, 0.1667, 0.072], ["C", 0.6667, 0.5, 0.072], ["C", 0.8333, 0.8333, 0.072], ["C", 0.6667, 1.0, 0.072], ["C", 0.8333, 0.3333, 0.072], ["C", 0.0, 0.6667, 0.072], ["C", 0.0, 0.1667, 0.072], ["Si", 0.1667, 0.5, 0.1154], ["Si", 0.3333, 0.8333, 0.1154], ["Si", 0.1667, 1.0, 0.1154], ["Si", 0.3333, 0.3333, 0.1154], ["Si", 0.5, 0.6667, 0.1154], ["Si", 0.5, 0.1667, 0.1154], ["Si", 0.6667, 0.5, 0.1154], ["Si", 0.8333, 0.8333, 0.1154], ["Si", 0.6667, 1.0, 0.1154], ["Si", 0.8333, 0.3333, 0.1154], ["Si", 0.0, 0.6667, 0.1154], ["Si", 0.0, 0.1667, 0.1154], ["C", 0.1667, 0.6667, 0.1298], ["C", 0.3333, 0.0, 0.1298], ["C", 0.1667, 0.1667, 0.1298], ["C", 0.3333, 0.5, 0.1298], ["C", 0.5, 0.8333, 0.1298], ["C", 0.5, 0.3333, 0.1298], ["C", 0.6667, 0.6667, 0.1298], ["C", 0.8333, 0.0, 0.1298], ["C", 0.6667, 0.1667, 0.1298], ["C", 0.8333, 0.5, 0.1298], ["C", 0.0, 0.8333, 0.1298], ["C", 0.0, 0.3333, 0.1298], ["Si", 0.1667, 0.6667, 0.1731], ["Si", 0.3333, 0.0, 0.1731], ["Si", 0.1667, 0.1667, 0.1731], ["Si", 0.3333, 0.5, 0.1731], ["Si", 0.5, 0.8333, 0.1731], ["Si", 0.5, 0.3333, 0.1731], ["Si", 0.6667, 0.6667, 0.1731], ["Si", 0.8333, 0.0, 0.1731], ["Si", 0.6667, 0.1667, 0.1731], ["Si", 0.8333, 0.5, 0.1731], ["Si", 0.0, 0.8333, 0.1731], ["Si", 0.0, 0.3333, 0.1731], ["C", 1.0, 0.5, 0.1874], ["C", 0.1667, 0.8333, 0.1874], ["C", 0.0, 0.0, 0.1874], ["C", 0.1667, 0.3333, 0.1874], ["C", 0.3333, 0.6667, 0.1874], ["C", 0.3333, 0.1667, 0.1874], ["C", 0.5, 0.5, 0.1874], ["C", 0.6667, 0.8333, 0.1874], ["C", 0.5, 1.0, 0.1874], ["C", 0.6667, 0.3333, 0.1874], ["C", 0.8333, 0.6667, 0.1874], ["C", 0.8333, 0.1667, 0.1874], ["Si", 1.0, 0.5, 0.2308], ["Si", 0.1667, 0.8333, 0.2308], ["Si", 0.0, 0.0, 0.2308], ["Si", 0.1667, 0.3333, 0.2308], ["Si", 0.3333, 0.6667, 0.2308], ["Si", 0.3333, 0.1667, 0.2308], ["Si", 0.5, 0.5, 0.2308], ["Si", 0.6667, 0.8333, 0.2308], ["Si", 0.5, 1.0, 0.2308], ["Si", 0.6667, 0.3333, 0.2308], ["Si", 0.8333, 0.6667, 0.2308], ["Si", 0.8333, 0.1667, 0.2308], ["C", 0.1667, 0.6667, 0.2452], ["C", 0.3333, 0.0, 0.2452], ["C", 0.1667, 0.1667, 0.2452], ["C", 0.3333, 0.5, 0.2452], ["C", 0.5, 0.8333, 0.2452], ["C", 0.5, 0.3333, 0.2452], ["C", 0.6667, 0.6667, 0.2452], ["C", 0.8333, 0.0, 0.2452], ["C", 0.6667, 0.1667, 0.2452], ["C", 0.8333, 0.5, 0.2452], ["C", 0.0, 0.8333, 0.2452], ["C", 0.0, 0.3333, 0.2452], ["H", 0.1667, 0.6667, 0.2697], ["H", 0.3333, 0.0, 0.2697], ["H", 0.1667, 0.1667, 0.2697], ["H", 0.3333, 0.5, 0.2697], ["H", 0.5, 0.8333, 0.2697], ["H", 0.5, 0.3333, 0.2697], ["H", 0.6667, 0.6667, 0.2697], ["H", 0.8333, 0.0, 0.2697], ["H", 0.6667, 0.1667, 0.2697], ["H", 0.8333, 0.5, 0.2697], ["H", 0.0, 0.8333, 0.2697], ["H", 0.0, 0.3333, 0.2697], ["Mg", 0.5565, 0.9328, 0.7507], ["O", 0.2672, 0.0607, 0.7274], ["O", 0.0934, 0.3927, 0.8599], ["O", 0.5051, 0.4979, 0.6657], ["Hf", 0.1524, 0.8514, 0.8546], ["Hf", 0.2201, 0.4277, 0.7744], ["O", 0.044, 0.1294, 0.8556], ["O", 0.5041, 0.0179, 0.9611], ["Mg", 0.5872, 0.6546, 0.7652], ["O", 0.316, 0.1547, 0.6646], ["O", 0.0002, 0.1792, 0.9131], ["O", 0.5956, 0.307, 0.7258], ["O", 0.4368, 0.736, 0.7212], ["O", 0.1969, 0.4712, 0.7255], ["Hf", 0.5873, 0.5987, 0.8652], ["O", 0.3735, 0.8988, 0.7691], ["O", 0.9928, 0.8975, 0.7118], ["O", 0.3692, 0.538, 0.8577], ["O", 0.4247, 0.4437, 0.7709], ["Hf", 0.838, 0.9878, 0.9341], ["O", 0.0025, 0.4906, 0.9641], ["O", 0.9887, 0.9869, 0.9634], ["O", 0.0179, 0.6193, 0.8436], ["O", 0.8577, 0.3103, 0.9067], ["Mg", 0.4447, 0.2178, 0.8818], ["O", 0.0209, 0.1739, 0.7178], ["O", 0.2305, 0.586, 0.7986], ["Hf", 0.6597, 0.4836, 0.6962], ["O", 0.5089, 0.9966, 0.6643], ["Hf", 0.238, 0.5939, 0.8802], ["Mg", 0.3055, 0.3213, 0.9392], ["O", 0.5873, 0.6051, 0.9086], ["O", 0.8409, 0.5592, 0.7211], ["O", 0.2123, 0.2976, 0.8094], ["O", 0.4757, 0.3763, 0.8495], ["O", 0.8314, 0.6597, 0.9606], ["Hf", 0.3767, 0.8, 0.8068], ["O", 0.2157, 0.8587, 0.81], ["O", 0.5262, 0.2531, 0.7902], ["O", 0.4813, 0.0622, 0.9022], ["O", 0.8363, 0.1782, 0.6668], ["O", 0.6644, 0.3341, 0.9624], ["Mg", 0.5322, 0.4232, 0.8067], ["Hf", 0.1707, 0.1266, 0.6968], ["Hf", 0.18, 0.893, 0.762], ["O", 0.8233, 0.1689, 0.9609], ["O", 0.235, 0.0895, 0.782], ["Hf", 0.8755, 0.1337, 0.7566], ["O", 0.3288, 0.1728, 0.9612], ["O", 0.8515, 0.3009, 0.7217], ["O", 0.1729, 0.765, 0.7233], ["O", 0.4858, 0.0154, 0.7187], ["O", 0.7042, 0.1332, 0.7727], ["O", 0.5554, 0.8051, 0.7858], ["Hf", 0.9977, 0.7285, 0.6985], ["O", 0.825, 0.3229, 0.8467], ["Mg", 0.7274, 0.8919, 0.8152], ["Mg", 0.6548, 0.5035, 0.9382], ["Hf", 0.8592, 0.4737, 0.8776], ["O", 0.7122, 0.0346, 0.9032], ["Mg", 0.1001, 0.0601, 0.8938], ["O", 0.7675, 0.5811, 0.8584], ["O", 0.9119, 0.8918, 0.908], ["O", 0.0101, 0.4992, 0.6673], ["O", 0.586, 0.5918, 0.7215], ["O", 0.9782, 0.7647, 0.7737], ["O", 0.3188, 0.7832, 0.8546], ["O", 0.1741, 0.8829, 0.9031], ["O", 0.34, 0.6631, 0.6663], ["Hf", 0.3335, 0.8806, 0.9325], ["Hf", 0.5519, 0.9356, 0.8695], ["O", 0.2557, 0.4892, 0.9173], ["Mg", 0.0689, 0.0602, 0.8127], ["Hf", 0.048, 0.3871, 0.9332], ["Hf", 0.0281, 0.3546, 0.6962], ["O", 0.8934, 0.0081, 0.7872], ["O", 0.8251, 0.6472, 0.6659], ["Hf", 0.2514, 0.3179, 0.8546], ["O", 0.1684, 0.8362, 0.9629], ["O", 0.6786, 0.6344, 0.8041], ["Hf", 0.8787, 0.6609, 0.8116], ["O", 0.0071, 0.3265, 0.7784], ["O", 0.73, 0.0118, 0.7215], ["Mg", 0.7847, 0.3916, 0.7528], ["O", 0.4156, 0.779, 0.9058], ["O", 0.483, 0.4936, 0.9617], ["O", 0.0063, 0.0265, 0.6636], ["O", 0.6626, 0.3216, 0.6666], ["Mg", 0.3708, 0.0833, 0.8131], ["O", 0.3392, 0.7075, 0.9622], ["O", 0.7497, 0.0538, 0.8428], ["Mg", 0.0039, 0.4545, 0.816], ["Hf", 0.3539, 0.8349, 0.6961], ["Mg", 0.4691, 0.6584, 0.9365], ["Hf", 0.3937, 0.5465, 0.7007], ["Mg", 0.0028, 0.8196, 0.9383], ["O", 0.1737, 0.823, 0.6659], ["Hf", 0.4058, 0.2434, 0.7508], ["O", 0.0561, 0.5682, 0.9023], ["O", 0.6787, 0.8319, 0.6657], ["O", 0.8414, 0.4678, 0.7943], ["Mg", 0.6816, 0.1984, 0.8124], ["O", 0.6012, 0.7882, 0.8528], ["O", 0.5046, 0.0163, 0.83], ["Hf", 0.6619, 0.1952, 0.9298], ["O", 0.1748, 0.3378, 0.6665], ["O", 0.6513, 0.3589, 0.9033], ["O", 0.1499, 0.3232, 0.9644], ["O", 0.2725, 0.0747, 0.8518], ["Hf", 0.6627, 0.1542, 0.6976], ["O", 0.3337, 0.3258, 0.7163], ["O", 0.9863, 0.859, 0.8354], ["Hf", 0.9016, 0.1908, 0.8708], ["O", 0.6628, 0.8353, 0.9606], ["O", 0.2868, 0.2474, 0.8972], ["Mg", 0.8365, 0.9534, 0.6927]]}, "definitions": "The barrier for holes is the channel's valence edge less the insulator's, and that for electrons is the insulator's conduction edge less the channel's. By our own rule, the glass's valence edge passes over one filled level for every 20 anions, which in oxides usually puts it 0.2 to 0.7 eV under the highest, and with nitrogen can put it further. Its conduction edge passes over up to as many empty levels that are spread over fewer than ten atoms.", "run_times": ["r²SCAN and HSE06 on the channel's crystal (8 atoms): 8 s on 16 vCPUs (Intel Xeon).", "melt, quench and vibrations of the glass with PET-MAD, 6 runs (104 atoms): 1,534 to 2,556 s each on 4 vCPUs (AMD EPYC).", "r²SCAN relaxation of the glass in the DFT code, 6 runs (104 atoms): 89 to 651 s each on 16 vCPUs (AMD EPYC, Intel Xeon).", "levels of the glass in the DFT code, once with HSE06 and twice with dielectric-dependent PBE0, 6 runs (104 atoms): 507 to 1,567 s each on 16 vCPUs (AMD EPYC, Intel Xeon).", "melt and quench of the insulator on the channel with PET-MAD, 10 runs (284 atoms): 724 to 2,176 s each on 16 vCPUs (AMD EPYC, Intel Xeon).", "r²SCAN relaxation of the stack in the DFT code, 10 runs (380 atoms): 258 to 568 s each on 16 vCPUs (AMD EPYC, Intel Xeon)."]}